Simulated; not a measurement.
{"formula": "PuBr2Cl4", "space_group": "C2/m", "property": "electric field gradients and quadrupole couplings", "method": {"name": "r²SCAN+rVV10", "program": "dft", "known_error": "In our tests on 74 crystals, none a known magnet or with a U, 83 quadrupole couplings lay typically 10% from the measured ones, but small ones can be far off, and in four salts with nearly degenerate d orbitals Fe's Mössbauer splittings were mostly 1.6 to 3 times too large."}, "notes": ["The gradients are for atoms at rest. Vzz is the tensor's principal value of largest size. A coupling is the size of eQVzz/h, for the isotope's tabulated quadrupole moment Q (Stone, IAEA, INDC(NDS)-0833, 2021). A site's number counts its element's sites in the structure's order.", "Spin–orbit coupling is left out, which can move the gradients at and beside Pu. In our tests it moved some heavy elements' by next to nothing, and Bi's in Bi₂Se₃ by over half.", "The gradients are those of the magnetic state, whose order, uneven filling of the orbitals or slight distortion can give a site a gradient or an asymmetry that the structure's symmetry forbids. Where it makes a site's atoms differ, the largest is given. An NQR line leaves out the hyperfine field of that order, which would split it.", "The remaining notes are on the crystal's structure and ground state.", "A partly filled 5f shell has several states in r²SCAN, and a calculation can end in one that is up to 0.1 eV per atom above the lowest, with another gap and another ranking of the magnetic orders.", "r²SCAN puts the filled 5f levels of plutonium too high and the empty ones too low, so the real gap may be much wider than r²SCAN's, as it was by 1.5 to 2 eV in our tests of three dioxides.", "With spin–orbit coupling a gap in r²SCAN+rVV10 is usually too narrow, so it needn't be nearer the real one than the gap without.", "r²SCAN+rVV10 can choose the wrong magnetic order, or give one to a crystal that really has none."], "caution": "The crystal's structure or ground state is in some doubt; see the notes after the results.", "structure": {"cell": {"a": 11.49, "b": 4.153, "c": 10.41, "beta": 120.34}, "sites": [["Pu", "2a", 0, 0, 0], ["Br", "4i", 0.0545, 0, 0.4319], ["Cl", "4i", 0.2026, 0, 0.2562], ["Cl", "4i", 0.3982, 0, 0.0751]], "relaxed_in": "r²SCAN+rVV10", "starting_structure": "a calculated one from the Alexandria database"}, "values": {"sites": {"Pu": {"Vzz_1e21_V_per_m2": null}, "Br": {"Vzz_1e21_V_per_m2": 104, "asymmetry": 0.06, "isotope": "79Br", "quadrupole_coupling_size_MHz": 774, "highest_NQR_line_MHz": 387}, "Cl1": {"Vzz_1e21_V_per_m2": 3.63, "asymmetry": 0.18, "Vzz_axis": "towards a neighbouring Pu", "isotope": "35Cl", "quadrupole_coupling_size_MHz": 7.18, "highest_NQR_line_MHz": 3.61}, "Cl2": {"Vzz_1e21_V_per_m2": -7.3, "asymmetry": 0.3, "Vzz_axis": "at 89° to its shortest bond (to Pu)", "isotope": "35Cl", "quadrupole_coupling_size_MHz": 14.4, "highest_NQR_line_MHz": 7.32}}}, "ground_state": {"method": "r²SCAN+rVV10", "program": "dft", "energy_above_hull_meV_per_atom": 74, "magnetic_order": "ferromagnetic", "kind_of_order_is_decided_in_this_method": false}, "notes_on_the_results": {"notes": ["In 10²¹ V/m², Vzz comes out as +35.2 (asymmetry 0.56) at Pu. That isn't given as a value, since the f shell may be partly filled, and this calculation can't be relied on for which of its orbitals are filled.", "By Löwdin's projections, Cl1's p orbital along the axis of Vzz holds 1.70 electrons, and the two across it 1.77 each on average; Cl2's p orbital along the axis of Vzz holds 1.83 electrons, and the two across it 1.72 each on average. These counts move charge from anions to cations, so they compare only between sites with like neighbours, and to about 0.03 electron. In our tests an imbalance of under 0.2 electron followed the gradient poorly.", "The remaining notes are on the crystal's structure and ground state.", "The crystal's relaxation moved far from the starting structure.", "The ground state's moments on plutonium are the spins alone, without the orbital moments that spin–orbit coupling brings. The real moments on plutonium, and their order, may be quite different, or they may vanish.", "The magnetic order is undecided, since the lowest states are too close to rank with confidence."]}, "run_times": {"this_property": ["r²SCAN+rVV10 single point with electric field gradients (7 atoms, 240 k-points, spin-polarised): 70 s on 16 vCPUs (Intel Xeon).", "r²SCAN+rVV10 single point (7 atoms, 240 k-points, spin-polarised): 38 s on 16 vCPUs (Intel Xeon).", "Together these used 29 vCPU-minutes."]}}